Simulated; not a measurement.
{"series": "Ti on Mg's site in MgO, at each charge, as a scatterer of heat", "what_changes": "the charge", "about": "These values are gathered from the members' own records, and the series may have further members that aren't given here. A pair of members is compared in the methods that have both. The methods disagree on it if two put it in opposite orders, each by more than any stated margin, and it's otherwise too close to tell if one is within that margin. Signs are counted likewise. A percentage is null where the mean size is within the margin. Agreement between methods doesn't show that they're right.", "quantities": [{"quantity": "the thermal resistivity that 1e20 defects per cm³ add at 300 K, in m K/kW", "methods_and_checks": ["Each value is from VASP's force constants in that method, our T-matrix for one defect, and phono3py's Boltzmann equation, with our own sum over the three lowest branches. HSE06 and PBEsol take part of their force constants from r²SCAN, so the three aren't independent. Scattering by free carriers is left out, and for dopants that give them the measured added resistivity is typically four times r²SCAN's. For other impurities r²SCAN's is typically off by a factor of 1.6, either way. Both missed our pass mark of 1.5. Defects nearly always lower the conductivity, so the tally of signs says little here."], "members": [{"member": "a charge of +2", "r²SCAN": 4.45, "HSE06": 4.75, "PBEsol": 5.33}, {"member": "a charge of +1", "r²SCAN": 2.5, "PBEsol": 2.8}], "agreement": {"all methods": {"on_each_member's_sign": {"agree": 2, "disagree": 0}, "on_each_pair's_order": {"agree": 1, "disagree": 0}}, "PBEsol against r²SCAN": {"on_each_member's_sign": {"agree": 2, "disagree": 0}, "on_each_pair's_order": {"agree": 1, "disagree": 0}, "mean_difference": 0.59, "mean_absolute_difference_as_percent_of_the_mean_size": 17.0, "mean_absolute_difference_in_changes_between_members_as_percent_of_their_mean_size": 29.7}}}, {"quantity": "the fall in the conductivity, as a mean over directions, at 300 K with 1e20 defects per cm³, in per cent", "methods_and_checks": ["Each value is from VASP's force constants in that method, our T-matrix for one defect, and phono3py's Boltzmann equation, with our own sum over the three lowest branches. HSE06 and PBEsol take part of their force constants from r²SCAN, so the three aren't independent. Scattering by free carriers is left out, and for dopants that give them the measured added resistivity is typically four times r²SCAN's. For other impurities r²SCAN's is typically off by a factor of 1.6, either way. Both missed our pass mark of 1.5. Defects nearly always lower the conductivity, so the tally of signs says little here."], "members": [{"member": "a charge of +2", "r²SCAN": 18.3, "HSE06": 19.6, "PBEsol": 21.2}, {"member": "a charge of +1", "r²SCAN": 11.2, "PBEsol": 12.4}], "agreement": {"margin": 1.0, "all methods": {"on_each_member's_sign": {"agree": 2, "disagree": 0}, "on_each_pair's_order": {"agree": 1, "disagree": 0}}, "PBEsol against r²SCAN": {"on_each_member's_sign": {"agree": 2, "disagree": 0}, "on_each_pair's_order": {"agree": 1, "disagree": 0}, "mean_difference": 2.05, "mean_absolute_difference_as_percent_of_the_mean_size": 13.9, "mean_absolute_difference_in_changes_between_members_as_percent_of_their_mean_size": 23.9}}}, {"quantity": "the guest's mean stiffness against being moved alone, as a change in per cent from that of the atom that it replaces", "methods_and_checks": ["Each value is from VASP's force constants in that method, our T-matrix for one defect, and phono3py's Boltzmann equation, with our own sum over the three lowest branches. HSE06 and PBEsol take part of their force constants from r²SCAN, so the three aren't independent. Scattering by free carriers is left out, and for dopants that give them the measured added resistivity is typically four times r²SCAN's. For other impurities r²SCAN's is typically off by a factor of 1.6, either way. Both missed our pass mark of 1.5."], "members": [{"member": "a charge of +2", "r²SCAN": 88.0, "HSE06": 89.0, "PBEsol": 84.0}, {"member": "a charge of +1", "r²SCAN": 74.0, "PBEsol": 66.0}], "agreement": {"margin": 2.0, "all methods": {"on_each_member's_sign": {"agree": 2, "disagree": 0}, "on_each_pair's_order": {"agree": 1, "disagree": 0}}, "PBEsol against r²SCAN": {"on_each_member's_sign": {"agree": 2, "disagree": 0}, "on_each_pair's_order": {"agree": 1, "disagree": 0}, "mean_difference": -6.0, "mean_absolute_difference_as_percent_of_the_mean_size": 7.4, "mean_absolute_difference_in_changes_between_members_as_percent_of_their_mean_size": 28.6}}}]}